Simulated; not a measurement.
{"formula": "Ta4FeC2", "space_group": "Cmcm", "property": "relaxed structure and formation energy", "method": {"name": "r²SCAN", "program": "dft", "known_error": "On magnetic metals in our tests, it missed measured formation enthalpies by 0.08 eV per atom and volumes by 2% on average. Its competing phases and elements may have used any of our builds. Put on one zero, their energies agreed within 0.13 meV per atom in nine of ten, but about one magnetic run in fifty ended in another state."}, "notes": ["A learned potential took the relaxation's first steps, and DFT finished it. No distortion of lower symmetry was looked for, except any that an order of spins or orbitals brings, so the crystal may be unstable against one.", "The values with spin–orbit coupling rest on a further run, with no atom moved and the spins started along c. All the others leave it out.", "The hull is built from a list of measured and predicted phases of these elements, in the same method. Most of those were relaxed by a learned potential and then loosely by DFT, which in a few left the potential's cell as it was.", "In our tests the cohesive energies of 22 transition metals missed by 0.4 eV per atom on average, and a compound carries its elements' errors in proportion.", "The states at the Fermi level are averaged over about 0.1 eV.", "A label such as Ta1 counts that element's sites, in the structure's order.", "Our list of phases has no other structure of this formula, so none was compared.", "r²SCAN puts the magnetic metals Cr, Fe and Co too low in energy beside many of their compounds, so one that has been made can seem unstable, most of all where that element is among its competing phases. In our tests, the formation energies of CoSb, Co₂P, Zr₂Co, HfCo₂, FeGe, FeSi and Cr₃Si lay about 0.1 to 0.2 eV per atom above measured ones, but those of Pt's alloys with Cr or Fe (CrPt₃, FePt, FePt₃ and Fe₃Pt) lay about as far below.", "r²SCAN can give a metal moments that are too large, or that the real one lacks, and can choose the wrong order."], "values": {"formation_energy_eV_per_atom": -0.495, "energy_above_hull_meV_per_atom": 104, "cohesive_energy_eV_per_atom": 7.88, "band_gap_eV": 0.0, "states_at_fermi_level_per_eV_per_atom": 0.42, "unenhanced_sommerfeld_coefficient_mJ_per_K2_per_mol_of_atoms": 0.99, "density_g_per_cm3": 14.35, "volume_Å3_per_atom": 13.28, "magnetic_order": "ferromagnetic", "kind_of_order_is_decided_in_this_method": true, "net_moment_μB_per_formula_unit": 1.42, "formation_energy_with_spin_orbit_eV_per_atom": -0.499, "band_gap_with_spin_orbit_eV": 0.0, "states_at_fermi_level_with_spin_orbit_per_eV_per_atom": 0.41, "dimensions_of_bonding": 3, "is_polar": false, "nearest_neighbours_Å": {"Ta–C": 2.17, "Ta–Fe": 2.49}, "neighbours": {"Ta1": "4 C at 2.24 Å, 2 Fe at 3.01 Å and 12 Ta at 3.11 to 3.29 Å", "Ta2": "2 C at 2.20 Å (145° apart), 2 Fe at 2.49 Å and 10 Ta (4 at 3.04, 2 at 3.15 and 4 at 3.29 Å)", "Ta3": "3 C (1 at 2.17 and 2 at 2.19 Å), 2 Fe at 2.55 Å and 10 Ta at 2.96 to 3.16 Å", "Fe": "8 Ta (2 at 2.49, 4 at 2.55 and 2 at 3.01 Å)", "C": "6 Ta at 2.17 to 2.24 Å [CTa₆ octahedron, angles 85 to 96°]"}, "shortest_distances_of_other_pairs_Å": {"Fe–Fe": 3.15}, "lowest_mixture_of_other_formulas": [{"formula": "Ta2C", "space_group": "P-3m1", "share_of_atoms": 0.857, "formation_energy_eV_per_atom": -0.698, "structure_is_from": "the Materials Project"}, {"formula": "Fe", "share_of_atoms": 0.143}], "energy_above_that_mixture_meV_per_atom": 104}, "structure": {"cell": {"a": 3.153, "b": 10.592, "c": 11.136}, "sites": [["Ta", "4a", 0, 0, 0], ["Ta", "4c", 0, 0.4278, 0.25], ["Ta", "8f", 0, 0.2697, 0.611], ["Fe", "4c", 0, 0.1092, 0.25], ["C", "8f", 0, 0.3648, 0.0618]], "relaxed_in": "r²SCAN", "before_relaxation": {"source": "a calculated one from the Alexandria database", "space_group": "Cmcm", "cell": {"a": 3.15, "b": 10.645, "c": 11.184}, "sites": [["Ta", "4a", 0, 0, 0], ["Ta", "4c", 0, 0.429, 0.25], ["Ta", "8f", 0, 0.2705, 0.6114], ["Fe", "4c", 0, 0.1069, 0.25], ["C", "8f", 0, 0.3645, 0.062]]}}, "notes_on_the_results": {"notes": ["Through its 4 C, Ta1 shares edges with 4 Ta, and corners with 12 Ta (Ta–C–Ta 91 to 177°). Through its 2 C, Ta2 shares corners with 10 Ta (Ta–C–Ta 88 to 170°). Through its 3 C, Ta3 shares edges with 3 Ta, and corners with 9 Ta (Ta–C–Ta 88 to 177°). That count leaves out Fe.", "The formation energy is relative to bcc Ta, ferromagnetic bcc Fe and graphite."]}, "run_times": {"relaxation_and_ground_state": ["The learned potential PET-OMat, first guess at the structure, which DFT may not use (14 atoms): 9 s on 4 vCPUs (AMD EPYC).", "r²SCAN single point, 2 runs (14 atoms): 20 s (54 k-points, spin-polarised) and 22 s (324 k-points, light settings) on 4 vCPUs (AMD EPYC).", "r²SCAN single point, 24 runs (spin-polarised): from 10 s (14 atoms, 320 k-points, light settings) to 3.2 min (56 atoms, 144 k-points) on 16 vCPUs (AMD EPYC), summing to 18 min.", "r²SCAN relaxation, 4 runs (spin-polarised): from 19 s (14 atoms, 192 k-points, 6 steps) to 2.2 min (56 atoms, 48 k-points, 5 steps) on 16 vCPUs (AMD EPYC), summing to 3.6 min.", "r²SCAN single point with band energies (14 atoms, 576 k-points, bands at 240 k-points, spin-polarised): 49 s on 16 vCPUs (AMD EPYC).", "r²SCAN single point with density of states (14 atoms, 96 k-points, 768-point k-mesh for the density of states, spin-polarised): 19 s on 16 vCPUs (AMD EPYC).", "r²SCAN+SOC single point with density of states (14 atoms, 96 k-points, 768-point k-mesh for the density of states): 60 s on 16 vCPUs (AMD EPYC).", "Together these used 6.5 vCPU-hours."]}}